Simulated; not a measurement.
{"formula": "CaAu2SnSe4", "space_group": "I222", "property": "large polarons", "method": {"name": "r²SCAN+rVV10, by Fröhlich's model and Feynman's solution of it, from the band masses, the Born charges and the vibrations at Γ, with the response to a field in r²SCAN", "program": "dft", "known_error": "In our tests on six simple semiconductors and halides, the electrons' coupling lay within 20% of the value that follows from measurements in five (listed by Devreese, arXiv:cond-mat/0004497) and was half of it in CuCl (whose measured phonon we took from memory), and holes, edges of d or f bands and compounds of Pb, Bi or Po weren't tested."}, "notes": ["Spin–orbit coupling is left out. Where an edge is made of the levels of Au or Sn or Se, other than s levels, it can change that carrier's mass severalfold, and the other values change with the mass.", "Masses are in electron masses, at the polar phonons' energy from each band edge, and α is the Fröhlich coupling. The model leaves out short-range forces, which can trap a carrier whatever its α.", "Here k is in the reciprocal vectors of the cell that is given.", "The remaining notes are on the crystal's structure and ground state.", "The gap in r²SCAN+rVV10 is typically 20 to 30% too narrow, by our tests."], "caution": "Some of these results are doubtful; see the notes after them.", "structure": {"cell": {"a": 6.697, "b": 7.294, "c": 8.876}, "sites": [["Ca", "2a", 0, 0, 0], ["Au", "4h", 0.5, 0.2853, 0], ["Sn", "2d", 0, 0.5, 0], ["Se", "8k", 0.2111, 0.288, 0.8337]], "relaxed_in": "r²SCAN+rVV10", "starting_structure": "a calculated one from the Alexandria database"}, "values": {"electron_frohlich_coupling": null, "electron_polaron_binding_meV": null, "electron_polaron_mass_m_e": null, "hole_frohlich_coupling": null, "hole_polaron_binding_meV": null, "hole_polaron_mass_m_e": null, "mean_longitudinal_polar_phonon_meV": null}, "ground_state": {"method": "r²SCAN+rVV10", "program": "dft", "energy_above_hull_meV_per_atom": 93, "magnetic_order": "none"}, "notes_on_the_results": {"notes": ["A polar vibration is so soft that the coupling depends on small errors in the forces. The lowest polar one lies at 29 cm⁻¹, and its kinetic energy is 51% Se and 41% Ca. Adding (2.5 meV)² to the square of each vibration's energy changes the coupling by more than our limit of 8%.", "ε∞ is 7.21 and ε₀ is 12.7, and 1/ε∞ − 1/ε₀, as a mean over directions, is 0.0589. The longitudinal polar modes that screen most lie between 4 and 30 meV. One mean stands for them only roughly. Of all this, only ε∞ counts as a value.", "Electrons, at Γ: the conductivity mass is 0.44, and α uses ⟨√m⟩² = 0.51. Summed over the polar modes, α is 1.65, and with a mean phonon of 12 meV the length √(ħ/2mω) is 25.3 Å. The polaron is bound by 19.5 meV, and its mass is 0.63. With the band's anisotropy, the coupling is taken to add to the polaron's mass as α = 1.90 would in a round band. By direction and band, the masses run from about 0.29 to 2.1 or more, so one mass stands for them only roughly. Another valley at the zone-boundary point k = (0, 0, 1), 0.13 eV further from the gap, is left out. None of these numbers for the electrons counts as a value, since they rest on that soft vibration.", "Holes, at the zone-boundary point k = (0, 0, 1): the conductivity mass is 0.78, and α uses ⟨√m⟩² = 0.93. Summed over the polar modes, α is 2.07, and with a mean phonon of 12 meV the length √(ħ/2mω) is 18.5 Å. The polaron is bound by 25.5 meV, and its mass is 1.3. With the band's anisotropy, the coupling is taken to add to the polaron's mass as α = 2.53 would in a round band. By direction and band, the masses run from about 0.43 to 4.1 or more, so one mass stands for them only roughly. None of these numbers for the holes counts as a value, since they rest on that soft vibration.", "In this method a strain lowers the structure's energy, so it is mechanically unstable, and these values are for it undistorted.", "With so narrow a calculated gap, ε∞ and a light band's mass can be far off, and the polarons' values with them."]}, "run_times": {"this_property": ["r²SCAN+rVV10 finite-difference Γ-point phonons with their ground state (8 atoms, 5×5×5 k-mesh): 2.2 min on 16 vCPUs (Intel Xeon).", "r²SCAN DFPT permittivity and Born charges with their ground state (8 atoms, 5×5×5 k-mesh, further k-points of its own for the field's response): 27 s on 16 vCPUs (Intel Xeon).", "r²SCAN+rVV10 single point with band energies, 4 runs (8 atoms, 48 k-points): from 11 s (bands at 4 k-points) to 29 s (bands at 56 k-points) on 4 vCPUs (Intel Xeon), summing to 79 s.", "Together these used 48 vCPU-minutes."]}}